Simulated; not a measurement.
{"formula": "Sr3Te2Se", "space_group": "P-3m1", "property": "phonon spectrum", "method": {"name": "harmonic phonons by finite displacements in r²SCAN+rVV10", "program": "The DFT code for the forces and phonopy 4.13 for the interpolation, with our own scripts for the force constants and sums", "known_error": "In our tests of r²SCAN on insulators without moments, the highest optical frequency at Γ, without any longitudinal shift, was typically 1.3% from the measured one (91 crystals) and the entropy at 298 K 1.2% (62), with nine in ten within about 6 and 4%, but one soft polar mode was 30% too low."}, "notes": ["The force constants are from frozen waves at 4 distinct wavevectors, on a superlattice that is at least 9 Å across.", "The LO–TO splitting is from Born charges and ε∞ found by perturbation theory with r²SCAN.", "The optical frequencies at Γ are without the shift of the longitudinal modes.", "On a superlattice under 10 Å across the displacements may be off by 5% or more, since it has few of the long waves on which they rest.", "The sums over the modes are given whether or not the crystal survives to each temperature, and leave out anharmonicity and thermal expansion.", "An instability between the calculated wavevectors could be missed, as could a weak one to a uniform strain.", "The Debye temperature is that of a Debye spectrum with the same mean frequency, and can lie far from the usual one, which rests on the sound waves.", "The dispersion's lines are in the reciprocal axes of the conventional cell, and run from Γ up to the wave that doubles the primitive cell. A point with * is interpolated, which is least sure for the lowest branches, and can make a real mode imaginary. At ζ = 0 the longitudinal modes have their shift for that direction. On a superlattice under 10 Å across, a low mode with * can be off by half or more, as one was in our test of HfVGe.", "The values leave out spin–orbit coupling.", "The remaining notes are on the crystal's structure and ground state.", "The gap in r²SCAN+rVV10 is typically 20 to 30% too narrow, by our tests.", "With spin–orbit coupling a gap in r²SCAN+rVV10 is usually too narrow, so it needn't be nearer the real one than the gap without."], "structure": {"cell": {"a": 4.61, "c": 11.32}, "sites": [["Sr", "1a", 0, 0, 0], ["Sr", "2d", "1/3", "2/3", 0.3467], ["Te", "2d", "1/3", "2/3", 0.8268], ["Se", "1b", 0, 0, 0.5]], "relaxed_in": "r²SCAN+rVV10", "starting_structure": "a calculated one from the Open Quantum Materials Database"}, "values": {"has_imaginary_modes": false, "highest_frequency_cm-1": 181, "optical_frequencies_at_gamma_cm-1": [68, 68, 75, 75, 93, 103, 112, 112, 118, 118, 127, 127, 128, 165, 169], "highest_longitudinal_frequency_at_gamma_cm-1": 181, "frequencies_at_zone_boundary_cm-1": {"A": [37, 37, 40, 40, 51, 55, 96, 96, 99, 99, 122, 123, 123, 126, 126, 156, 173, 180], "M": [54, 54, 74, 79, 85, 87, 93, 102, 108, 111, 117, 120, 128, 130, 132, 136, 148, 149], "L": [56, 66, 69, 76, 81, 91, 98, 99, 99, 106, 123, 126, 127, 132, 132, 137, 138, 157]}, "dispersion_cm-1": {"(ζ, 0, 0)": {"ζ = 0": [0, 0, 0, 68, 68, 75, 75, 93, 103, 112, 112, 118, 118, 127, 128, 165, 169, 179], "ζ = 1/8*": [26, 27, 40, 63, 64, 75, 82, 101, 105, 107, 110, 123, 126, 127, 128, 158, 161, 176], "ζ = 1/4*": [47, 52, 61, 63, 68, 77, 93, 97, 106, 112, 120, 123, 124, 128, 136, 142, 145, 170], "ζ = 3/8*": [54, 58, 68, 73, 76, 90, 91, 104, 107, 115, 116, 121, 129, 130, 130, 134, 142, 159], "ζ = 1/2": [54, 54, 74, 79, 85, 87, 93, 102, 108, 111, 117, 120, 128, 130, 132, 136, 148, 149]}, "(ζ, ζ, 0)": {"ζ = 0": [0, 0, 0, 68, 68, 75, 75, 93, 103, 112, 112, 118, 118, 127, 128, 165, 169, 179], "ζ = 1/6*": [48, 60, 62, 67, 77, 84, 87, 99, 101, 113, 119, 121, 131, 135, 135, 138, 140, 164], "ζ = 1/4*": [63, 65, 67, 83, 83, 88, 94, 96, 105, 113, 119, 122, 131, 132, 135, 138, 139, 146], "ζ = 1/3*": [67, 73, 73, 75, 75, 89, 97, 112, 112, 116, 116, 116, 130, 130, 132, 136, 139, 139], "ζ = 1/2": [54, 54, 74, 79, 85, 87, 93, 102, 108, 111, 117, 120, 128, 130, 132, 136, 148, 149]}, "(0, 0, ζ)": {"ζ = 0": [0, 0, 0, 68, 68, 75, 75, 93, 103, 112, 112, 118, 118, 127, 127, 165, 167, 181], "ζ = 1/8*": [10, 10, 13, 63, 63, 80, 80, 87, 108, 110, 110, 119, 119, 127, 127, 163, 169, 181], "ζ = 1/4*": [19, 19, 27, 56, 56, 77, 86, 86, 107, 107, 115, 121, 121, 127, 127, 160, 171, 181], "ζ = 3/8*": [29, 29, 40, 47, 47, 65, 92, 92, 103, 103, 120, 122, 122, 126, 126, 157, 173, 180], "ζ = 1/2": [37, 37, 40, 40, 51, 55, 96, 96, 99, 99, 122, 123, 123, 126, 126, 156, 173, 180]}}, "density_of_states": {"bin_width_cm-1": 10, "percent_of_modes": [0, 0, 0, 1, 2, 6, 8, 9, 8, 7, 9, 11, 13, 15, 5, 3, 2, 1, 0]}, "mean_frequency_cm-1": 105, "mean_frequency_by_element_cm-1": {"Sr": 110, "Te": 93, "Se": 113}, "debye_temperature_of_the_mean_frequency_K": 201, "widest_gap_cm-1": 0, "zero_point_energy_meV_per_atom": 19.5, "vibrational_free_energy_meV_per_atom": {"50 K": 18, "100 K": 12, "200 K": -16, "298 K": -56, "600 K": -223, "1000 K": -503}, "vibrational_entropy_J_per_K_mol_atoms": {"50 K": 6.7, "100 K": 18.5, "200 K": 34.0, "298 K": 43.6, "600 K": 60.9, "1000 K": 73.6}, "isochoric_heat_capacity_J_per_K_mol_atoms": {"50 K": 12.6, "100 K": 20.5, "200 K": 23.7, "298 K": 24.4, "600 K": 24.8, "1000 K": 24.9}, "isochoric_specific_heat_at_298_K_J_per_g_K": 0.245, "mean_on_site_force_constant_N_per_m": {"Sr": 68, "Te": 72, "Se": 63}, "rms_displacement_along_one_axis_at_298_K_Å": {"Sr": 0.104, "Te": 0.101, "Se": 0.101}, "rms_displacement_along_one_axis_at_0_K_Å": {"Sr": 0.045, "Te": 0.04, "Se": 0.045}, "rms_displacement_by_axis_at_298_K_Å": {"Sr": {"c": 0.104, "perpendicular to c": 0.103}, "Te": {"c": 0.1, "perpendicular to c": 0.101}, "Se": {"c": 0.103, "perpendicular to c": 0.1}}}, "ground_state": {"method": "r²SCAN+rVV10", "program": "dft", "energy_above_hull_meV_per_atom": 15, "magnetic_order": "none"}, "notes_on_the_results": {"notes": ["The zone's boundary is listed only where a wave doubles the cell. The softest mode there has 59% of its kinetic energy on Te and 41% on Sr, and moves the atoms mostly perpendicular to c. Sr moves furthest.", "The spectrum has no gap wider than 6 cm⁻¹."]}, "run_times": {"this_property": ["r²SCAN+rVV10 single point (6 atoms, 192 k-points): 10 s on 4 vCPUs (AMD EPYC).", "r²SCAN+rVV10 single point, 25 runs: from 8 s (6 atoms, 192 k-points) to 19 s (12 atoms, 96 k-points) on 16 vCPUs (AMD EPYC), summing to 6.1 min.", "r²SCAN DFPT permittivity and Born charges with their ground state (6 atoms, 72 k-points, further k-points of its own for the field's response): 65 s on 4 vCPUs (AMD EPYC).", "phonopy, phonon spectrum and thermal properties from given force constants (6 atoms): 1 s on 4 vCPUs (AMD EPYC).", "phonopy, phonon density of states from given force constants (6 atoms): 1 s on 4 vCPUs (AMD EPYC).", "phonopy, phonon dispersion from given force constants (6 atoms): 1 s on 4 vCPUs (AMD EPYC).", "Together these used 1.7 vCPU-hours."]}}